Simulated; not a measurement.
{"material": "amorphous Si₇₄La₂₆ oxide", "family": "optical oxide films and glasses", "design": {"base": "Si", "second": "La", "second_percent": 26, "third": null, "third_percent": 0, "fourth": null, "fourth_percent": 0}, "nominal_atomic_percent": {"La": 9.06, "O": 65.16, "Si": 25.78}, "method": "One cell of this glass, which learned potentials quenched from the melt and DFT then relaxed. One cell's values scatter about the glass's. Springs kept the hot anions from pairing. So fast a quench leaves more disorder than a real glass has, and the composition may really crystallise or unmix. VASP then calculated the cells in r²SCAN+rVV10 at one k-point, without spin. A cell counts as relaxed if no force is over 0.15 eV/Å. A learned potential proposes how the ions follow a strain or a field, and directions in which it slides are pinned. That can leave one cell's modulus a fifth too high. The moduli are Voigt's averages, an upper bound. Neighbours are counted within 1.32 times the cation's usual distance to its three nearest anions, and their means are over the cations. The mean bond length averages each kind of bond's median. The formation energy is from the elements' crystals and molecules, whose runs had their own cutoff and k-meshes, with no correction. The electrons' responses are plain r²SCAN's. The spectrum is of independent electrons on a finer mesh, with the empty bands raised by HSE06's shift. Tauc's line is fitted where α is 30,000 to 200,000 per cm, and no gap is given where it ends well below the cells' lowest transitions. The index is at 633 nm, from ε∞ in a finite field, with that spectrum's dispersion.", "check_against_measurements": {"summary": "Against measurements on dense films and bulk glasses of oxides and oxynitrides, this method's mean error, and its root-mean-square error in a change, were: density 1% low and 5% (45 cases); Young's modulus 18% low and 21% (29 cases); index 1% high and 3% (34 cases); dielectric constant κ 3% low and 37% (76 cases); Tauc gap 13% low and 23% (31 cases, and 1 with no value). Over amorphous materials of all sorts, they were 1% high and 2% for 50 bond lengths, and 1% high and 13% for 53 coordination numbers. No formation energy or thermal conductivity was compared.", "properties": {"density": {"bar": "met", "least_change_taken_as_resolved": "12%"}, "Young's modulus": {"bar": "missed, with an error in a change of 21% (23% among films), against a bar of 11% and 64% for predicting no change", "least_change_taken_as_resolved": "26%"}, "refractive index": {"bar": "missed, with an error in a change of 4.1% among films, against a bar of 3.5% and 19% for predicting no change", "least_change_taken_as_resolved": "7%"}, "dielectric constant κ": {"bar": "missed, with an error in a change of 37% (45% among films), against a bar of 15% and 90% for predicting no change", "least_change_taken_as_resolved": "57%"}, "Tauc gap": {"bar": "missed, with an error in a change of 23%, against a bar of 9% and 39% for predicting no change", "least_change_taken_as_resolved": "26%"}, "mean bond length": {"bar": "missed, with an error in a change of 2.7% among films, against a bar of 2% and 22% for predicting no change", "least_change_taken_as_resolved": "4%"}, "mean coordination number": {"bar": "missed, with an error in a change of 13% (15% among films), against a bar of 10% and 69% for predicting no change", "least_change_taken_as_resolved": "17%"}}}, "atoms_in_the_cell": {"La": 10, "O": 67, "Si": 26}, "density_g_per_cm3": 3.511, "youngs_modulus_gpa": 69.264, "mean_coordination": 4.833, "mean_bond_length_angstrom": 1.996, "formation_energy_ev_per_atom": -3.189, "static_dielectric_constant": 8.838, "refractive_index": 1.649, "tauc_gap_ev": 6.428, "bulk_modulus_gpa": 50.098, "shear_modulus_gpa": 27.279, "electronic_dielectric_constant": 2.682, "hse06_gap_between_levels_at_gamma_ev": 6.16, "failures": [], "structure_from_the_learned_potential": {"cubic_cell_side_angstrom": 11.498, "positions_angstrom": {"La": [[10.37, 5.688, 0.386], [7.457, 8.877, 10.322], [0.293, 9.078, 0.065], [1.71, 1.377, 0.021], [4.622, 3.284, 9.663], [5.98, 5.365, 1.723], [3.597, 10.235, 9.562], [9.229, 0.171, 3.327], [3.647, 5.544, 5.327], [9.171, 6.416, 7.511]], "O": [[2.213, 8.508, 1.876], [0.785, 11.265, 6.983], [3.292, 1.82, 2.744], [5.825, 1.761, 3.738], [0.469, 4.148, 3.653], [7.499, 9.651, 1.624], [11.381, 11.368, 11.287], [1.276, 2.195, 7.756], [3.317, 5.464, 9.982], [2.349, 7.112, 8.228], [11.012, 7.216, 8.405], [0.746, 1.628, 2.604], [8.679, 6.037, 9.93], [9.42, 10.084, 9.998], [5.054, 3.281, 1.5], [4.607, 9.679, 1.825], [10.786, 0.765, 8.934], [7.34, 7.744, 8.054], [8.395, 10.016, 4.584], [8.591, 1.827, 4.828], [1.811, 1.0, 4.925], [6.628, 3.437, 5.999], [0.013, 6.192, 5.423], [6.099, 8.787, 3.646], [1.112, 4.635, 8.551], [5.34, 0.661, 1.487], [5.321, 7.758, 6.074], [2.218, 3.35, 10.52], [0.087, 3.547, 0.987], [2.385, 10.935, 2.838], [0.242, 6.962, 1.809], [9.215, 7.952, 0.398], [8.487, 3.509, 10.551], [4.109, 1.081, 10.679], [5.874, 10.607, 10.822], [10.048, 8.202, 5.61], [6.098, 7.612, 1.096], [9.072, 0.996, 10.942], [6.151, 2.254, 8.303], [8.44, 4.876, 1.593], [10.13, 9.954, 1.796], [9.899, 2.944, 2.919], [7.282, 3.869, 3.508], [6.549, 1.73, 10.908], [1.137, 9.115, 9.346], [0.832, 5.857, 10.805], [4.706, 3.922, 4.334], [5.362, 9.356, 8.278], [8.017, 2.264, 1.446], [2.455, 6.371, 3.527], [8.987, 7.901, 3.075], [5.573, 6.293, 3.965], [8.746, 2.577, 7.318], [10.125, 4.077, 5.689], [7.716, 7.432, 5.241], [3.452, 3.847, 7.529], [2.516, 10.472, 0.307], [0.737, 8.299, 4.007], [11.11, 11.084, 4.474], [6.251, 4.884, 10.697], [3.759, 8.091, 10.32], [4.915, 6.7, 8.333], [10.966, 1.728, 5.952], [1.425, 4.153, 5.986], [0.966, 8.414, 6.626], [7.435, 4.546, 8.277], [1.878, 0.372, 9.38]], "Si": [[7.201, 3.078, 7.478], [0.094, 4.6, 5.162], [7.651, 4.797, 9.922], [3.023, 9.906, 1.733], [8.048, 2.143, 11.307], [1.428, 7.388, 2.819], [8.801, 8.501, 4.589], [6.125, 3.187, 4.491], [6.029, 8.923, 2.022], [8.994, 8.836, 1.733], [0.382, 0.433, 5.555], [3.592, 6.916, 9.283], [0.126, 7.836, 5.396], [1.764, 4.838, 10.044], [4.894, 1.948, 2.381], [10.144, 0.008, 10.237], [6.174, 7.568, 4.691], [0.786, 0.748, 8.281], [5.767, 7.951, 7.668], [2.083, 0.938, 3.351], [9.548, 2.488, 5.901], [8.45, 3.508, 2.425], [11.478, 3.112, 2.497], [0.933, 7.977, 8.223], [5.49, 0.566, 11.372], [1.865, 3.651, 7.5]]}}, "structure_relaxed_by_dft": {"cubic_cell_side_angstrom": 11.471, "positions_angstrom": {"La": [[10.361, 5.673, 0.359], [7.495, 8.765, 10.35], [0.299, 9.047, 0.083], [1.736, 1.348, 0.056], [4.606, 3.251, 9.641], [5.946, 5.36, 1.636], [3.574, 10.189, 9.515], [9.162, 0.19, 3.315], [3.647, 5.498, 5.375], [9.117, 6.461, 7.438]], "O": [[2.242, 8.432, 1.91], [0.777, 11.251, 6.946], [3.318, 1.754, 2.67], [5.835, 1.742, 3.716], [0.434, 4.143, 3.678], [7.517, 9.65, 1.646], [11.378, 11.363, 11.275], [1.213, 2.215, 7.748], [3.356, 5.43, 9.988], [2.35, 7.053, 8.243], [10.987, 7.158, 8.378], [0.774, 1.653, 2.591], [8.615, 6.097, 9.906], [9.45, 10.012, 10.04], [5.061, 3.255, 1.474], [4.609, 9.661, 1.815], [10.744, 0.722, 8.897], [7.263, 7.809, 8.023], [8.303, 10.034, 4.592], [8.549, 1.826, 4.821], [1.83, 1.012, 4.905], [6.675, 3.485, 5.958], [11.332, 6.23, 5.385], [6.084, 8.709, 3.612], [1.084, 4.617, 8.638], [5.425, 0.634, 1.457], [5.297, 7.615, 6.0], [2.23, 3.355, 10.59], [0.048, 3.573, 0.996], [2.369, 10.881, 2.836], [0.209, 6.945, 1.843], [9.217, 7.911, 0.449], [8.492, 3.527, 10.5], [4.12, 1.032, 10.658], [5.916, 10.543, 10.759], [10.01, 8.301, 5.665], [6.148, 7.63, 1.03], [9.062, 0.991, 10.905], [6.121, 2.291, 8.246], [8.45, 4.886, 1.579], [10.133, 9.956, 1.8], [9.861, 2.914, 2.921], [7.246, 3.862, 3.467], [6.553, 1.722, 10.823], [1.141, 9.073, 9.328], [0.916, 5.928, 10.852], [4.66, 3.847, 4.388], [5.112, 9.334, 8.038], [8.0, 2.279, 1.41], [2.374, 6.35, 3.634], [9.011, 7.921, 3.121], [5.605, 6.195, 3.886], [8.731, 2.516, 7.319], [10.038, 4.092, 5.693], [7.713, 7.403, 5.231], [3.398, 3.857, 7.528], [2.491, 10.395, 0.312], [0.697, 8.33, 4.006], [11.076, 11.086, 4.433], [6.234, 4.865, 10.624], [3.825, 8.047, 10.311], [4.913, 6.647, 8.287], [10.96, 1.771, 5.888], [1.339, 4.244, 6.047], [0.994, 8.365, 6.623], [7.473, 4.558, 8.221], [1.877, 0.386, 9.354]], "Si": [[7.207, 3.086, 7.439], [0.029, 4.637, 5.167], [7.645, 4.81, 9.866], [3.014, 9.847, 1.741], [8.046, 2.151, 11.247], [1.392, 7.366, 2.859], [8.766, 8.535, 4.62], [6.116, 3.175, 4.475], [6.038, 8.916, 1.997], [9.008, 8.828, 1.765], [0.386, 0.453, 5.517], [3.618, 6.875, 9.272], [0.094, 7.867, 5.398], [1.79, 4.844, 10.102], [4.928, 1.911, 2.345], [10.137, 11.461, 10.227], [6.177, 7.471, 4.632], [0.774, 0.744, 8.257], [5.691, 7.933, 7.589], [2.096, 0.925, 3.332], [9.517, 2.483, 5.89], [8.429, 3.512, 2.405], [11.441, 3.114, 2.505], [0.939, 7.921, 8.216], [5.529, 0.531, 11.309], [1.805, 3.674, 7.527]]}}, "run_times": ["melt and quench on the learned potential PET-MAD-S 1.6 (with VASP's single points, to correct its pressure), 5 runs (98 to 103 atoms): 3,770 to 8,505 s each on 4 vCPUs (AMD EPYC, Intel Xeon).", "r²SCAN+rVV10 relaxation in VASP, 6 runs (98 to 103 atoms): 391 to 676 s each on 16 vCPUs (AMD EPYC, Intel Xeon).", "r²SCAN response to a field in VASP, 4 runs (98 to 103 atoms): 1,126 to 3,069 s each on 16 vCPUs (AMD EPYC, Intel Xeon).", "r²SCAN+rVV10 force constants in VASP, 4 runs (98 to 103 atoms): 699 to 995 s each on 16 vCPUs (AMD EPYC, Intel Xeon).", "r²SCAN+rVV10 elastic constants in VASP, 6 runs (98 to 103 atoms): 903 to 1,822 s each on 16 vCPUs (AMD EPYC).", "HSE06 levels in VASP, 4 runs (98 to 103 atoms): 127 to 337 s each on 16 vCPUs (AMD EPYC, Intel Xeon).", "r²SCAN optical spectrum in VASP, 4 runs (98 to 103 atoms): 666 to 928 s each on 16 vCPUs (AMD EPYC, Intel Xeon).", "r²SCAN response to a field in VASP (again, by damped steps, as the Born charges had missed their sum rule), 3 runs (98 to 103 atoms): 1,337 to 2,629 s each on 16 vCPUs (AMD EPYC, Intel Xeon).", "melt and quench on the learned potential PET-MAD-S 1.6 (98 atoms): 5,393 s on 4 vCPUs (AMD EPYC)."]}